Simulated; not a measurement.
{"formula": "Rb2Ga3", "space_group": "I4/mmm", "property": "refractive index and optical absorption", "method": {"name": "r²SCAN by independent particles, moved to HSE06's gap, without excitons, local fields, phonons or spin–orbit coupling", "program": "dft", "known_error": "In our tests on 54 crystals with direct gaps over 1.2 eV, it missed the refractive index measured below the gap by 3% on average, while Abbe numbers were about a quarter too high, and absorption near the edge was often only half the measured."}, "notes": ["Coordinates of k are in the reciprocal axes of the conventional cell."], "caution": "The crystal's structure or ground state is in some doubt; see the notes after the results.", "values": {"refractive_index_at_long_wavelengths": 3.93, "electronic_permittivity": 15.4, "refractive_index_at_589_nm": 4.75, "refractive_index_at_589_nm_by_polarisation": {"across c": 4.72, "along c": 4.96}, "birefringence_at_long_wavelengths": 0.415, "birefringence_at_589_nm": 0.236, "abbe_number": null, "onset_of_direct_absorption_at_1_per_μm_eV": 0.87, "onset_above_band_gap_eV": 0.36, "onset_of_direct_absorption_at_10_per_μm_eV": 1.25, "direct_absorption_at_589_nm_per_μm": 59, "efficiency_of_an_ideal_solar_cell_0.5_μm_thick_by_direct_absorption_percent": 11.6}, "structure": {"cell": {"a": 6.167, "c": 15.518}, "sites": [["Rb", "4d", 0, 0.5, 0.25], ["Rb", "4e", 0, 0, 0.3901], ["Ga", "4e", 0, 0, 0.1311], ["Ga", "8i", 0.2931, 0, 0]], "relaxed_in": "r²SCAN", "starting_structure": "a calculated one, made by putting other elements into a structure from the Materials Project or the Crystallography Open Database and relaxing it with the learned potential PET-OMat"}, "ground_state": {"method": "r²SCAN", "program": "dft", "energy_above_hull_meV_per_atom": 0, "magnetic_order": "none"}, "notes_on_the_results": {"notes": ["Every transition is moved up by 0.20 eV, which makes the least direct gap 0.61 eV, as in HSE06. The band gap in HSE06 is 0.50 eV, and without phonons nothing is absorbed between the two.", "The transition across r²SCAN's least direct gap, at a point near k = (0.54, 0.46, 0), is forbidden or nearly so: its Kane energy 2|p|²/m is under 0.01 eV. The first transition at that point whose mean Kane energy is 1 eV or more lies 0.54 eV higher.", "Some polarisation reaches 1 per μm at 0.80 eV, and at 1.10 eV all of them do, a spread of 0.30 eV. By axis, it is first reached at 1.10 eV across c and 0.80 eV along c.", "Up to 8 eV, the mean ε₂, smoothed by 0.1 eV, has a peak of 27 at 2.2 eV.", "Light of 589 nm lies above the direct gap, so the index there is the real part of a complex one, which we haven't tested and which can change fast with the wavelength. The mean index doesn't rise from 656 nm to 486, where it is 5.09 and 3.07, so it has no Abbe number.", "Sunlight (AM1.5G) offers 66.6 mA/cm² above the band gap of 0.50 eV, of which a film 500 nm thick on a mirror, with no reflection at its front, absorbs 52.2 by direct transitions. With only the radiative loss of a perfect absorber with that gap, a film's efficiency would be 11.6%.", "The onsets share the error of HSE06's gap. In our tests on 27 semiconductors to which it gave under 1 eV, HSE06 missed the measured gap by 0.2 eV on average.", "The remaining notes are on the crystal's structure and ground state.", "In r²SCAN, a gap as narrow as this crystal's is often half the real one, or less."]}, "run_times": {"this_property": ["HSE06 single point with band energies (10 atoms, 75 k-points, bands at 5 k-points): 22 s on 16 vCPUs (Intel Xeon).", "r²SCAN single point with independent-particle optics (10 atoms, 147 k-points, 110 bands, k·p interpolation between the k-points): 28 s on 4 vCPUs (AMD EPYC).", "r²SCAN single point with independent-particle optics (10 atoms, 147 k-points, 1 k-point for the optics, 14 empty bands): 9 s on 4 vCPUs (AMD EPYC).", "Together these used 8.3 vCPU-minutes."]}}